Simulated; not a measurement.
{"formula": "AgTe2F9", "space_group": "P-1", "property": "spin–orbit splittings at the band edges", "method": {"name": "r²SCAN with spin–orbit coupling", "program": "dft", "known_error": "In our tests on 11 semiconductors with no atom heavier than tellurium, r²SCAN's split-off energies were typically 5% under the measured ones (in Carrier and Wei, arXiv:cond-mat/0403409), while its gaps are usually too narrow, and its spin splittings have had only one test against measurement (Sakano et al., arXiv:1205.3005)."}, "notes": ["The bands, and so the gap, were made self-consistent with spin–orbit coupling, with no atom moved.", "The crystal has an inversion, which with time reversal keeps every level twofold, so no band's spins are split.", "Coordinates of k are in the reciprocal axes of the conventional cell.", "The remaining notes are on the crystal's structure and ground state.", "r²SCAN puts Cu's and Ag's filled d levels too high, so such a compound's gap is typically 1 to 2 eV too narrow, and can close.", "With spin–orbit coupling a gap in r²SCAN is usually too narrow, so it needn't be nearer the real one than the gap without."], "values": {"r²SCAN_gap_without_the_coupling_eV": 4.13, "r²SCAN_gap_with_the_coupling_eV": 3.9, "valence_top_at": "zone-boundary point k = (0, 0, 0.5)", "conduction_bottom_at": "near k = (0.35, −0.04, 0.42)", "valence_spin_splitting_meV": 0, "valence_spin_splitting_coefficient_α_eV_Å": 0, "conduction_spin_splitting_meV": 0, "conduction_spin_splitting_coefficient_α_eV_Å": 0}, "structure": {"cell": {"a": 4.638, "b": 9.09, "c": 9.272, "alpha": 110.75, "beta": 95.39, "gamma": 97.08}, "sites": [["Ag", "2i", 0.1264, 0.2481, 0.0476], ["Te", "2i", 0.1461, 0.424, 0.6968], ["Te", "2i", 0.3837, 0.9634, 0.6948], ["F", "2i", 0.0491, 0.4078, 0.3356], ["F", "2i", 0.1405, 0.5647, 0.1701], ["F", "2i", 0.1617, 0.9642, 0.8689], ["F", "2i", 0.2013, 0.7304, 0.4512], ["F", "2i", 0.2235, 0.2529, 0.7801], ["F", "2i", 0.2763, 0.0513, 0.4203], ["F", "2i", 0.3401, 0.8876, 0.1414], ["F", "2i", 0.3603, 0.5907, 0.8884], ["F", "2i", 0.478, 0.2049, 0.2636]], "relaxed_in": "r²SCAN", "starting_structure": "a guess, made by putting other elements into another crystal's structure, and relaxing or resizing it with learned potentials"}, "ground_state": {"method": "r²SCAN", "program": "dft", "energy_above_hull_meV_per_atom": 0, "magnetic_order": "none"}, "notes_on_the_results": {"notes": ["Without the coupling, neither edge is a threefold level that lies clear of the other bands, so no split-off energy is given."]}, "run_times": {"this_property": ["r²SCAN+SOC single point with band energies (24 atoms, 36 k-points, with a search for the band edges over many further k-points): 33 s on 16 vCPUs (Intel Xeon)."]}}